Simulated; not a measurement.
{"formula": "Sm2SnS5", "space_group": "Pbam", "property": "band gap under pressure", "method": {"name": "r²SCAN, from cells of slightly less and more volume with the shape and atoms relaxed, at 0 K", "program": "our DFT code", "known_error": "In our tests of r²SCAN on nine mostly stiff crystals without moments, the gap's dE/d ln V was on average 1.0 eV from the measured one and its dE/dP 7 meV per GPa, though a soft crystal's error per GPa can be many times that; none of those tests used our PAW files with 4f in the core."}, "notes": ["With 4f held in the core, the band edges are those of the other electrons, and the real crystal may have a 4f level between them.", "The slopes leave out spin–orbit coupling, which can change them.", "The remaining notes are on the crystal's structure and ground state.", "Sm is calculated as trivalent, with its 4f electrons held in the core, so their moment and levels are left out. Its PAW file is pslibrary's, regenerated with an added f projector that was set by agreement with VASP.", "Sm's empty 4f level may really lie below the conduction band, and narrow the gap.", "The ground state's values with spin–orbit coupling are our DFT code's without it, plus the changes that VASP finds in r²SCAN, since our DFT code can't add it with our PAW files that hold 4f electrons in the core."], "caution": "Some of these results are doubtful; see the notes after them.", "values": {"gap_slope_with_pressure_meV_per_GPa": 1.1, "gap_slope_with_log_volume_eV": -0.09, "least_direct_gap_slope_with_log_volume_eV": -0.55, "hydrostatic_bulk_modulus_GPa": 80.8}, "structure": {"cell": {"a": 7.835, "b": 11.414, "c": 3.867}, "sites": [["Sm", "4g", 0.0356, 0.327, 0], ["Sn", "2b", 0, 0, 0.5], ["S", "2d", 0, 0.5, 0.5], ["S", "4g", 0.1711, 0.0912, 0], ["S", "4h", 0.1709, 0.8057, 0.5]], "relaxed_in": "r²SCAN", "starting_structure": "a calculated one from the Materials Project"}, "ground_state": {"method": "r²SCAN", "program": "our DFT code", "energy_above_hull_meV_per_atom": 0, "band_gap_eV": 0.3, "band_gap_with_spin_orbit_eV": 0.29, "magnetic_order_without_4f_moments": "none"}, "notes_on_the_results": {"notes": ["With 1% less and more volume (steps of 0.01 in ln V), and the shape and atoms relaxed, the pressure changes by +0.83 and −0.79 GPa, which is a bulk modulus of 80.8 GPa. Each 1% of volume changes a by 0.44%, b by 0.33% and c by 0.23%.", "The r²SCAN gap changes by 0 meV when squeezed and by −1 meV when stretched, so dE/d ln V is −0.09 eV and dE/dP is 1.1 meV per GPa.", "The least direct gap changes by +5 meV when squeezed and by −6 meV when stretched, so its dE/d ln V is −0.55 eV and its dE/dP is 6.8 meV per GPa.", "A slope of under 1 eV in the volume is within the method's error, so even its sign is unsure.", "The remaining notes are on the crystal's structure and ground state.", "The ground state's band edges weren't searched for again with spin–orbit coupling, so its gap with that may be too wide.", "In r²SCAN, a gap as narrow as this crystal's is often half the real one, or less."]}, "run_times": {"this_property": ["Our DFT code, r²SCAN relaxation in a fixed cell, 6 runs (16 atoms, 120 k-points): from 11 s (1 step) to 23 s (4 steps) on 16 vCPUs (AMD EPYC), summing to 1.7 min.", "Our DFT code, r²SCAN single point with band energies, 3 runs (16 atoms, bands at 40 k-points): from 8 s (60 k-points) to 16 s (72 k-points) on 16 vCPUs (AMD EPYC), summing to 33 s.", "Together these used 36 vCPU-minutes."]}}